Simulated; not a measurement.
{"formula": "SrCa2LaSe4", "space_group": "P2/m", "property": "plasma frequency and Fermi velocity", "method": {"name": "r²SCAN+rVV10", "program": "The DFT code and BoltzTraP2 26.3.1", "known_error": "In our tests on 28 metals, its plasma frequencies missed the measured ones by 13% in the median and were mostly too high, most of all in the magnets Fe and FeSn, at 1.7 and 2.6 times the measured."}, "notes": ["BoltzTraP2 interpolated the bands from 732 irreducible k-points. The sums over the Fermi surface are at 300 K, without spin–orbit coupling. The plasma frequency is Drude's, unscreened. All electrons are taken to have one mean free path λ, which isn't calculated. Correlations that make electrons heavier are left out."], "values": {"plasma_frequency_eV": 3.13, "rms_fermi_velocity_1e5_m_per_s": 6.21, "resistivity_times_mean_free_path_1e-16_ohm_m2": 31.3, "lowest_plasma_frequency_eV": 2.91, "highest_plasma_frequency_eV": 3.33, "resistivity_times_mean_free_path_along_best_axis_1e-16_ohm_m2": 28.4, "resistivity_times_mean_free_path_along_worst_axis_1e-16_ohm_m2": 37.4}, "structure": {"cell": {"a": 7.382, "b": 4.245, "c": 7.399, "beta": 109.37}, "sites": [["Sr", "1a", 0, 0, 0], ["Ca", "1e", 0.5, 0.5, 0], ["Ca", "1g", 0.5, 0, 0.5], ["La", "1f", 0, 0.5, 0.5], ["Se", "2m", 0.2612, 0, 0.7523], ["Se", "2n", 0.2616, 0.5, 0.257]], "relaxed_in": "r²SCAN+rVV10", "starting_structure": "a calculated one from the Alexandria database"}, "ground_state": {"method": "r²SCAN+rVV10", "program": "dft", "energy_above_hull_meV_per_atom": 46, "magnetic_order": "none"}, "notes_on_the_results": {"notes": ["The plasma frequency is 3.33 eV along b, 3.15 along [101] and 2.91 at 2° from [10−1], with a root mean square of 3.13. On their own k-mesh, these sums have 0.27 states per eV and atom at the Fermi level.", "The resistivity times λ is 28.4 × 10⁻¹⁶ Ω m² along b, 29.6 along [101] and 37.4 along [10−1], with a harmonic mean of 31.3."]}, "run_times": {"this_property": ["r²SCAN+rVV10 single point with band energies, 5 runs (8 atoms, 224 k-points): from 13 s (bands at 100 k-points) to 22 s (bands at 732 k-points) on 16 vCPUs (AMD EPYC), summing to 87 s.", "BoltzTraP2, band interpolation and Boltzmann transport, 3 runs (8 atoms): from 3 s (2 bands, 100 irreducible k-points) to 4 s (3 bands, 732 irreducible k-points) on 4 vCPUs (AMD EPYC), summing to 11 s.", "Together these used 24 vCPU-minutes."]}}